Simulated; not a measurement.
{"formula": "Mg3Ag3Au2", "space_group": "Pmmm", "property": "optical response and colour of a metal", "method": {"name": "r²SCAN", "program": "dft", "known_error": "In our tests on 21 metals, its reflectance near 633 nm missed the measured one by 4 percentage points in the median, but by 19 to 28 in copper, TiN and AuAl₂, and in an earlier test by 38 in VN."}, "notes": ["The spectrum is that of independent particles, without local fields or spin–orbit coupling. The free electrons' damping isn't calculated, but taken as 0.1 eV. The transitions between bands are smeared by 0.1 eV, and their lifetimes, which would smooth peaks and dips, are left out.", "A reflectance is a flat surface's at normal incidence, and the colour is that of its mirror reflection in daylight. They and ε are means over polarisations. The film is free-standing and has that mean ε, and the sunlight is AM1.5G. The sphere is far smaller than the wavelength, and a value for a range is a mean over photon energy.", "r²SCAN puts the filled d bands of Ag and Au too high, so any transitions from them begin too low, in a true metal by some tenths of an eV.", "The lowest plasmon is taken as the first energy at which ε₁ rises through zero with an ε₂ under 2, or under 5 if that zero is sharp. The strongest peak of energy loss can lie far higher."], "values": {"unscreened_plasma_energy_of_free_electrons_eV": 7.81, "least_unscreened_plasma_energy_over_polarisations_eV": 7.69, "polarisation_of_plasmon_and_onset": "none, as they are those of the mean ε", "lowest_plasmon_eV": 7.59, "interband_onset_eV": null, "reflectance_percent": {"450 nm": 73, "550 nm": 88, "633 nm": 88, "650 nm": 88}, "permittivity_at_633_nm": {"ε1": -23, "ε2": 7.9}, "interband_ε2": {"0.5 eV": 93, "0.75 eV": 40, "1 eV": 29, "1.25 eV": 22, "1.5 eV": 17, "2 eV": 6.7, "3 eV": 4.2, "5 eV": 3.6}, "plasmonic_quality_−ε1/ε2_at_633_nm": 2.9, "colour_CIELAB": {"L*": 95, "a*": -4, "b*": 8, "C*": 9}, "sunlight_absorbed_by_an_opaque_piece_percent": 14, "daylight_through_a_10_nm_film_percent": 36, "width_of_hyperbolic_range_eV": 0.0, "absorption_of_a_small_sphere_in_water_um2_per_um3": {"400 to 700 nm": 17, "700 to 1350 nm": 1.5}, "mean_interband_ε2_from_800_to_2500_nm": 35}, "structure": {"cell": {"a": 4.488, "b": 4.537, "c": 6.897}, "sites": [["Mg", "1a", 0, 0, 0], ["Mg", "1c", 0, 0, 0.5], ["Mg", "1f", 0.5, 0.5, 0], ["Ag", "1h", 0.5, 0.5, 0.5], ["Ag", "2r", 0, 0.5, 0.247], ["Au", "2s", 0.5, 0, 0.2425]], "relaxed_in": "r²SCAN", "starting_structure": "a calculated one from the Alexandria database"}, "ground_state": {"method": "r²SCAN", "program": "dft", "energy_above_hull_meV_per_atom": 43, "magnetic_order": "none"}, "notes_on_the_results": {"notes": ["The free electrons' plasma energy is 7.81 eV (7.9 along a, 7.8 along b and 7.7 along c). With the transitions between bands, the lowest plasmon lies at 7.59 eV, where the mean ε₁ rises through zero and ε₂, with the free electrons' part, is 1.8. By axis, the lowest plasmons are: 7.70 eV along a, 7.54 eV along b and 7.54 eV along c.", "Up to 8 eV, the mean ε₂ of the transitions between bands has local peaks of 4.7 at 2.9 eV and 3.8 at 5.1 eV. It is already over 1 at 0.3 eV, the lowest energy that is looked at, so no onset is given. A clear window, in which it stays under 1 just above the plasmon, is looked for only where the plasmon lies under 5 eV.", "At 633 nm, depending on the polarisation, it reflects 87% along a, 87% along b and 89% along c, a contrast of 2 points.", "Between 0.5 and 5 eV, a small sphere of it in water absorbs with its most prominent peak at 3.69 eV, where its cross-section for each volume is 149 μm² per μm³ and ε is −3.3 + 2.3i for the polarisation that absorbs most. The sphere's plasmon needs ε₁ near −3.5 and a small ε₂.", "From 7.54 eV to 7.69 eV, ε₁ is negative for one polarisation and positive for another. But to count as hyperbolic it has to be larger in size than ε₂ in both, and no such range is 0.05 eV wide. Within that stretch it comes nearest at 7.62 eV, where ε is −0.05 + 1.8i along a, 0.05 + 1.9i along b and 0.05 + 1.8i along c."]}, "run_times": {"this_property": ["r²SCAN single point with independent-particle optics (8 atoms, 400 k-points, 100-point k-mesh for the optics, 108 bands, k·p interpolation between the k-points): 52 s on 4 vCPUs (AMD EPYC)."]}}